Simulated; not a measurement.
{"formula": "Cu5AuGe", "space_group": "Cmmm", "property": "electric field gradients and quadrupole couplings", "method": {"name": "r²SCAN", "program": "dft", "known_error": "These runs use's own PAW data, which differ from the ground state's."}, "notes": ["The gradients are for atoms at rest. Vzz is the tensor's principal value of largest size. A coupling is the size of eQVzz/h, for the isotope's tabulated quadrupole moment Q (Stone, IAEA, INDC(NDS)-0833, 2021). A site's number counts its element's sites in the structure's order.", "Spin–orbit coupling is left out, which can move the gradients at and beside Au. In our tests it moved some heavy elements' by next to nothing, and Bi's in Bi₂Se₃ by over half."], "caution": "Some of these results are doubtful; see the notes after them.", "structure": {"cell": {"a": 5.046, "b": 7.401, "c": 5.238}, "sites": [["Cu", "2a", 0, 0, 0], ["Cu", "8m", 0.25, 0.25, 0.2451], ["Au", "2d", 0, 0, 0.5], ["Ge", "2b", 0.5, 0, 0]], "relaxed_in": "r²SCAN", "starting_structure": "a calculated one from the Alexandria database"}, "values": {"sites": {"Cu1": {"Vzz_1e21_V_per_m2": 2.76, "asymmetry": 0.45, "isotope": "63Cu", "quadrupole_coupling_size_MHz": 14.7, "highest_NQR_line_MHz": 7.58}, "Cu2": {"Vzz_1e21_V_per_m2": 3.14, "asymmetry": 0.76, "isotope": "63Cu", "quadrupole_coupling_size_MHz": 16.7, "highest_NQR_line_MHz": 9.11}, "Au": {"Vzz_1e21_V_per_m2": 22.6, "asymmetry": 0.35, "Vzz_axis": "along a", "isotope": "197Au", "quadrupole_coupling_size_MHz": 299, "highest_NQR_line_MHz": 153}, "Ge": {"Vzz_1e21_V_per_m2": 6.13, "asymmetry": 0.17, "isotope": "73Ge", "quadrupole_coupling_size_MHz": 29.0, "highest_NQR_line_MHz": 4.83}}}, "ground_state": {"method": "r²SCAN", "program": "dft", "energy_above_hull_meV_per_atom": 103, "magnetic_order": "none"}, "notes_on_the_results": {"notes": ["By Löwdin's projections in the DFT code, Au's d orbitals hold 9.75 electrons, and dxy + dx²−y² − (dxz + dyz)/2 − dz² is −0.06, with z along the axis of Vzz. These counts move charge from anions to cations, so they compare only between sites with like neighbours, and to about 0.03 electron. A positive imbalance makes Vzz more positive, but uneven p orbitals, which aren't counted, often outweigh it.", "The gradient at Au is less sure than the known error says. Those of linear gold(I) were 11 to 38% too small, and those of square-planar gold(III) up to 1.9 mm/s off, most of all where the measured one is near zero.", "At Cu1, Cu2 and Ge, a coarser mesh of k-points may change the gradient by up to a quarter, or by 0.04 × 10²¹ V/m² where it is small."]}, "run_times": {"this_property": ["r²SCAN single point with electric field gradients (7 atoms, 4,212 k-points): 4.1 min on 4 vCPUs (Intel Xeon).", "r²SCAN single point with electric field gradients on a coarser k-mesh as a check (7 atoms, 1,960 k-points): 39 s on 4 vCPUs (Intel Xeon).", "r²SCAN single point (7 atoms, 1,024 k-points): 32 s on 4 vCPUs (AMD EPYC).", "Together these used 21 vCPU-minutes."]}}